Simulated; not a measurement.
{"formula": "La2MgPd4Zn3", "space_group": "P-4m2", "property": "relaxed structure and formation energy", "method": {"name": "r²SCAN", "program": "dft", "known_error": "On alloys and other crystals with few anions or none in our tests, it missed measured formation enthalpies by 0.05 eV per atom and volumes by 1.5% on average. Its competing phases and elements may have used any of our builds. Put on one zero, their energies agreed within 0.13 meV per atom in nine of ten, but about one magnetic run in fifty ended in another state."}, "notes": ["A learned potential took the relaxation's first steps, and DFT finished it. No distortion of lower symmetry was looked for, except any that an order of spins or orbitals brings, so the crystal may be unstable against one.", "The hull is built from a list of measured and predicted phases of these elements, in the same method. Most of those were relaxed by a learned potential and then loosely by DFT, which in a few left the potential's cell as it was.", "In our tests the cohesive energies of 22 transition metals missed by 0.4 eV per atom on average, and a compound carries its elements' errors in proportion.", "The states at the Fermi level are averaged over about 0.1 eV.", "A label such as Pd1 counts that element's sites, in the structure's order.", "Our list of phases has no other structure of this formula, so none was compared."], "structure": {"cell": {"a": 4.227, "c": 11.037}, "sites": [["La", "2g", 0, 0.5, 0.2613], ["Mg", "1a", 0, 0, 0], ["Pd", "1c", 0.5, 0.5, 0.5], ["Pd", "1d", 0, 0, 0.5], ["Pd", "2g", 0, 0.5, 0.8557], ["Zn", "1b", 0.5, 0.5, 0], ["Zn", "2g", 0, 0.5, 0.6254]], "relaxed_in": "r²SCAN", "before_relaxation": {"source": "a calculated one from the Alexandria database", "space_group": "P-4m2", "cell": {"a": 4.267, "c": 11.071}, "sites": [["La", "2g", 0, 0.5, 0.2619], ["Mg", "1a", 0, 0, 0], ["Pd", "1c", 0.5, 0.5, 0.5], ["Pd", "1d", 0, 0, 0.5], ["Pd", "2g", 0, 0.5, 0.8566], ["Zn", "1b", 0.5, 0.5, 0], ["Zn", "2g", 0, 0.5, 0.6273]]}}, "values": {"formation_energy_eV_per_atom": -0.673, "energy_above_hull_meV_per_atom": 42, "cohesive_energy_eV_per_atom": 3.71, "band_gap_eV": 0.0, "states_at_fermi_level_per_eV_per_atom": 0.45, "unenhanced_sommerfeld_coefficient_mJ_per_K2_per_mol_of_atoms": 1.05, "density_g_per_cm3": 7.78, "volume_Å3_per_atom": 19.72, "magnetic_order": "none", "dimensions_of_bonding": 3, "is_polar": false, "nearest_neighbours_Å": {"Pd–Zn": 2.53, "Mg–Pd": 2.65, "La–Zn": 3.24}, "neighbours": {"La": "6 Zn (4 at 3.24 and 2 at 3.58 Å), 8 Pd (4 at 3.26 and 4 at 3.38 Å) and 2 Mg at 3.58 Å", "Mg": "4 Pd at 2.65 Å, 4 Zn at 2.99 Å and 4 La at 3.58 Å [distorted cuboctahedron]", "Pd1 and Pd2": "4 Zn at 2.53 Å, 4 Pd at 2.99 Å and 4 La at 3.38 Å [distorted cuboctahedron]", "Pd3": "3 Zn (1 at 2.54 and 2 at 2.65 Å), 2 Mg at 2.65 Å and 4 La at 3.26 Å", "Zn1": "4 Pd at 2.65 Å, 4 Mg at 2.99 Å and 4 La at 3.58 Å [distorted cuboctahedron]", "Zn2": "5 Pd (4 at 2.53 and 1 at 2.54 Å) and 4 La at 3.24 Å"}, "lowest_mixture_of_other_formulas": [{"formula": "La3Pd4Zn4", "space_group": "Immm", "share_of_atoms": 0.567, "formation_energy_eV_per_atom": -0.721, "structure_is_from": "the Materials Project"}, {"formula": "MgPd", "space_group": "Pm-3m", "share_of_atoms": 0.2, "formation_energy_eV_per_atom": -0.717, "structure_is_from": "the Materials Project"}, {"formula": "LaPd2Zn3", "space_group": "P6/mmm", "share_of_atoms": 0.164, "formation_energy_eV_per_atom": -0.64, "structure_is_by_analogy": true}, {"formula": "La6Pd13Zn4", "space_group": "Im-3m", "share_of_atoms": 0.07, "formation_energy_eV_per_atom": -0.825, "structure_is_from": "the Materials Project"}], "energy_above_that_mixture_meV_per_atom": 42}, "notes_on_the_results": {"notes": ["The formation energy is relative to double hcp La, hcp Mg, fcc Pd (ferromagnetic in r²SCAN, unlike the real metal; the moments lower that metal by about 10 meV per Pd atom) and hcp Zn.", "No lower state came from starting with parallel or opposed spins."]}, "run_times": {"relaxation_and_ground_state": ["The learned potential PET-MAD, first guess at the structure, which DFT may not use (10 atoms): 12 s on 4 vCPUs (AMD EPYC).", "r²SCAN single point, 8 runs (10 atoms): from 12 s (216 k-points, light settings) to 35 s (196 k-points, spin-polarised, light settings) on 4 vCPUs (AMD EPYC), summing to 3.2 min.", "r²SCAN single point, 4 runs (20 atoms, spin-polarised, light settings): from 15 s (98 k-points) to 34 s (108 k-points) on 16 vCPUs (AMD EPYC), summing to 1.7 min.", "r²SCAN relaxation (10 atoms, 196 k-points, 6 steps): 29 s on 4 vCPUs (AMD EPYC).", "r²SCAN relaxation (10 atoms, 432 k-points, 5 steps): 20 s on 16 vCPUs (AMD EPYC).", "r²SCAN single point with band energies (10 atoms, 256 k-points, bands at 121 k-points): 14 s on 16 vCPUs (AMD EPYC).", "Together these used 52 vCPU-minutes."]}}